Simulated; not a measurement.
{"formula": "ZrNi4Ag", "space_group": "F-43m", "property": "surface energy and work function", "of": {"face": "(1 1 0)", "termination": "half a plane of Ni, with ZrNi2Ag at 1.20 Å beneath it as cut"}, "method": {"name": "r²SCAN on a slab", "program": "dft", "known_error": "In our r²SCAN tests, work functions were 0.2 eV too low on average and up to 0.7 (37 faces of 16 crystals), and five elements' mean surface energies within 21% of measurement; compounds' are untested."}, "notes": ["The slab has no spin, so any moment that Ni would take up at the face is left out.", "The surface stress is rough: in our test on one face of a metal, it went from 0.8 to 1.9 N/m with the mesh and the thickness.", "The cut leaves half of one plane on each side, and a face that ends in a whole plane can have very different values.", "The cut breaks 24.6 Ni–Ag (2.81 Å), 18.5 Ni–Ni (2.38 Å), 18.5 Zr–Ni (2.81 Å) and 6.2 Zr–Ag (2.94 Å) bonds per nm², for the two new faces together.", "The slab is bare and stoichiometric. A learned potential (PET-OMat) chose its cut and starting positions, from which r²SCAN relaxed it. A reconstruction may have been missed, and no other thickness was tried."], "caution": "The crystal's structure or ground state is in some doubt; see the notes after the results.", "values": {"surface_energy_J_per_m2": 2.38, "work_function_eV": 4.25, "tensile_surface_stress_averaged_over_directions_N_per_m": 1.9, "outer_atoms_move_out_from_slab_middle_A": {"Ni": -0.17}}, "structure": {"cell": {"a": 6.781}, "sites": [["Zr", "4a", 0, 0, 0], ["Ni", "16e", 0.6243, 0.6243, 0.6243], ["Ag", "4c", 0.25, 0.25, 0.25]], "relaxed_in": "r²SCAN", "starting_structure": "a calculated one, made by putting other elements into a structure from the Materials Project or the Crystallography Open Database and relaxing it with the learned potential PET-OMat", "slab": {"atoms": 30, "thickness_A": 12.0, "surface_cell": {"a": 4.79, "b": 6.78, "gamma": 90.0}}}, "ground_state": {"method": "r²SCAN", "program": "dft", "energy_above_hull_meV_per_atom": 0, "magnetic_order": "none", "kind_of_order_is_decided_in_this_method": false}, "notes_on_the_results": {"notes": ["Another cut of this face gives 2.37 J/m², as the mean of its two sides.", "The remaining notes are on the crystal's structure and ground state.", "The magnetic order is undecided, since the lowest states are too close to rank with confidence."]}, "run_times": {"this_property": ["The learned potential PET-OMat, first guess at the structure, which DFT may not use (6 atoms): 7 s on 4 vCPUs (AMD EPYC).", "The learned potential PET-OMat, screening and relaxations of candidate slabs, 3 runs (at most 112 atoms): from 39 s (1 face) to 2.5 min (7 faces) on 16 vCPUs, summing to 3.9 min.", "r²SCAN relaxation in a fixed cell, 5 runs (cell with vacuum): from 29 s (30 atoms, 64 k-points, 4 steps) to 2.5 min (60 atoms, 36 k-points, 4 steps) on 16 vCPUs, summing to 6.7 min.", "r²SCAN single point, 6 runs: from 36 s (24 atoms, 144 k-points, cell with vacuum) to 3.6 min (60 atoms, 64 k-points, cell with vacuum) on 16 vCPUs (Intel Xeon), summing to 11 min.", "r²SCAN single point, 3 runs (6 atoms): from 71 s (2,448 k-points) to 2.2 min (2,688 k-points) on 4 vCPUs (Intel Xeon), summing to 4.8 min.", "Together these used 6.1 vCPU-hours.", "These runs were for 5 cuts of its faces together."]}}